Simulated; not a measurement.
{"series": "RhCl3* + AlH2* → AlH2Cl* + RhCl2*, on the clean faces of conductors", "what_changes": "the face", "about": "These values are gathered from the members' own records, and the series may have further members that aren't given here. A pair of members is compared in the methods that have both. The methods disagree on it if two put it in opposite orders, each by more than any stated margin, and it's otherwise too close to tell if one is within that margin. Signs are counted likewise. A percentage is null where the mean size is within the margin. Agreement between methods doesn't show that they're right.", "quantities": [{"quantity": "the reaction's energy, in eV", "methods_and_checks": ["Plane-wave PAW DFT. rev-vdW-DF2 made the structures and vibrations, from starts that learned potentials proposed, and r²SCAN+rVV10, optB88-vdW and RPBE are single points on those structures. optB88-vdW is close kin to rev-vdW-DF2, so their agreement shows little, and RPBE has no dispersion, so it binds large fragments too weakly. A star marks what is adsorbed. Each fragment is alone in its cell on a clean face, where a film that grows is crowded and rough. Energies are electronic, with no zero-point energy unless they say so. Against 9 binding energies of H, O and small molecules on Ru, Rh and Ir, derived from measurements, the mean absolute error was 0.33 eV (29% of the mean size) in rev-vdW-DF2, 0.49 (43%) in r²SCAN+rVV10, 0.33 (29%) in optB88-vdW and 0.29 (25%) in RPBE. In rev-vdW-DF2, all of them were too strong. RPBE's error is mostly that of NH₃ and two alkanes, which it binds too weakly or not at all. In rev-vdW-DF2, 7 differences between them of over 0.2 eV (0.61 on average) were 25% off, and 100% had the right sign. So rev-vdW-DF2 missed our pass mark (0.2 eV and 25%, with differences under 50% off and 85% right in sign). Trends between faces are barely tested. No measured case had a halogen, a precursor or a large ligand, or was on Mo or a compound. In all 26 whole reactions that were checked against tabulated enthalpies (of metal halides, carbonyls and RuO₄), all four methods put the way from the gaseous precursor to the film too far uphill, by a mean 1.6 to 1.9 eV a molecule (47% to 57% of the mean size). Their spread doesn't show this error, and how it's shared among the steps is unknown."], "members": [{"member": "Rh(111)", "note": "AlH2* is 0.18 eV higher in rev-vdW-DF2 in the lowest pose found with no bond past the usual limit. AlH2Cl* is 0.78 eV higher in rev-vdW-DF2 in the lowest pose found with no bond past the usual limit.", "rev-vdW-DF2": -0.92, "r²SCAN+rVV10": -1.06, "optB88-vdW": -0.88, "RPBE": -1.22}, {"member": "RhAl(110)", "rev-vdW-DF2": -1.5, "r²SCAN+rVV10": -1.54, "optB88-vdW": -1.45, "RPBE": -1.79}], "agreement": {"margin": 0.05, "all methods but RPBE": {"on_each_member's_sign": {"agree": 2, "disagree": 0}, "on_each_pair's_order": {"agree": 1, "disagree": 0}}, "all methods": {"on_each_member's_sign": {"agree": 2, "disagree": 0}, "on_each_pair's_order": {"agree": 1, "disagree": 0}}, "r²SCAN+rVV10 against rev-vdW-DF2": {"on_each_member's_sign": {"agree": 2, "disagree": 0}, "on_each_pair's_order": {"agree": 1, "disagree": 0}, "mean_difference": -0.09, "mean_absolute_difference_as_percent_of_the_mean_size": 7.4, "mean_absolute_difference_in_changes_between_members_as_percent_of_their_mean_size": 17.2}, "optB88-vdW against rev-vdW-DF2": {"on_each_member's_sign": {"agree": 2, "disagree": 0}, "on_each_pair's_order": {"agree": 1, "disagree": 0}, "mean_difference": 0.045, "mean_absolute_difference_as_percent_of_the_mean_size": 3.7, "mean_absolute_difference_in_changes_between_members_as_percent_of_their_mean_size": 1.7}, "RPBE against rev-vdW-DF2": {"on_each_member's_sign": {"agree": 2, "disagree": 0}, "on_each_pair's_order": {"agree": 1, "disagree": 0}, "mean_difference": -0.295, "mean_absolute_difference_as_percent_of_the_mean_size": 24.4, "mean_absolute_difference_in_changes_between_members_as_percent_of_their_mean_size": 1.7}}}]}